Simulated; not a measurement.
{"formula": "Co3Sn2", "space_group": "Pnma", "property": "pair of antisites", "of": {"defect": "Co and Sn on each other's sites", "charge": 0}, "method": {"name": "r²SCAN supercell, relaxed in a fixed cell", "program": "dft", "known_error": "It wasn't checked against measurement; in our tests larger cells changed it by up to 0.52 eV, and may change it by more where the two atoms aren't neighbours or leave their sites."}, "notes": ["Two nearby atoms of unlike elements, from among Co and Sn, were exchanged in a ferromagnetic supercell of 80 atoms that repeats every 11.0 Å, and all atoms were relaxed in the fixed cell.", "An element's sites are numbered in the order in which the structure lists them.", "The values leave out spin–orbit coupling.", "The remaining notes are on the crystal's structure and ground state.", "r²SCAN puts the magnetic metals Cr, Fe and Co too low in energy beside many of their compounds, so one that has been made can seem unstable, most of all where that element is among its competing phases. r²SCAN puts grey tin, the reference for Sn, about 0.1 eV per atom too far below white tin, the metal (against the real difference in Mehl et al., arXiv:2010.07168). So a metal's formation energy can be about 0.1 eV too high for each Sn atom, as our fit to measured intermetallics also finds, with a wide scatter. That changes its energy above the hull only where elemental Sn is a competing phase.", "r²SCAN can give a metal moments that are too large, or that the real one lacks, and can choose the wrong order."], "values": {"energy_to_exchange_two_nearby_atoms_eV": 1.4}, "structure": {"cell": {"a": 7.166, "b": 5.12, "c": 8.333}, "sites": [["Co", "4c", 0.0877, 0.25, 0.1212], ["Co", "8d", 0.2239, 0.51, 0.8788], ["Sn", "4c", 0.3948, 0.25, 0.651], ["Sn", "4c", 0.4433, 0.25, 0.0969]], "relaxed_in": "r²SCAN", "starting_structure": "a calculated one from the Materials Project"}, "ground_state": {"method": "r²SCAN", "program": "dft", "energy_above_hull_meV_per_atom": 96, "magnetic_order": "ferromagnetic"}, "notes_on_the_results": {"notes": ["The cheapest pair that stays exchanged is Co2–Sn1 (2.62 Å), whose exchange takes 1.40 eV.", "The mean distance to the atoms that were nearest to each site goes from 2.64 to 2.84 Å with Sn on Co2's site (5 Co and 4 Sn, which end at 2.58 to 3.26 Å) and from 2.66 to 2.53 Å with Co on Sn1's site (8 Co and 1 Sn, which end at 2.31 to 2.92 Å). Those atoms are each site's nearest before the swap, and needn't be so afterwards. The only distance that shortens by 0.4 Å or more, to under 3.6 Å, is Co–Sn, from 3.89 to 3.45 Å.", "The exchanged atoms' moments: Co +2.1 μB, against +1.6 on its own site. Each is counted in a sphere whose size follows the atom's shortest bond, so part of a change can come from that. It changes the crystal's net moment by −0.21 μB.", "The swap is set against the supercell relaxed without it, which lies 0.15 eV under the undistorted crystal. A learned potential (PET-OMat) gave DFT its first guesses, and found no other low minimum by pushing the atoms around this pair, leaving aside any in which it goes back. Also relaxed: Co2–Sn2 (2.69 Å), 0.29 eV higher; Co2–Sn2 (2.75 Å), 0.36 eV higher; Co2–Sn2 (2.91 Å), 0.51 eV higher; Co2–Sn1 (2.72 Å), 0.69 eV higher; Co1–Sn1 (2.58 Å), 0.89 eV higher; Co1–Sn2 (2.56 Å), 0.90 eV higher; Co1–Sn2 (4.72 Å), 1.37 eV higher; Co1–Sn2 (4.60 Å), 1.42 eV higher; Co1–Sn2 (5.07 Å), 1.64 eV higher; Co1–Sn2 (4.93 Å), 1.66 eV higher; Co1–Sn2 (4.62 Å), 1.77 eV higher. Part of that comparison is only on the relaxation's coarser k-points. Co1–Sn2 (2.57 Å) doesn't count, since on relaxing one of the two atoms goes back to its own site. But the exchange of Co1–Sn2 (2.57 Å) then leaves another defect, with an atom of Co 2.7 Å from the nearest Co site. That takes only about 0.3 eV, on the relaxation's k-points and with no further check, so the crystal may disorder more easily than its swap suggests. A further pair was relaxed only with that potential, which puts Co1–Sn1 (2.66 Å) higher, though it can misrank them."]}, "run_times": {"this_property": ["The learned potential PET-OMat, relaxations of a supercell with an antisite pair, 2 runs (80 atoms): 36 s (5 defect positions) and 50 s (9 defect positions) on 16 vCPUs.", "r²SCAN relaxation in a fixed cell, 15 runs (80 atoms, 16 k-points, spin-polarised): from 15 min (13 steps) to 46 min (15 steps) on 16 vCPUs (Intel Xeon), summing to 7.4 h.", "r²SCAN single point, 14 runs (spin-polarised): from 2.4 min (20 atoms, 512 k-points) to 20 min (80 atoms, 16 k-points) on 16 vCPUs (Intel Xeon), summing to 2.1 h.", "r²SCAN single point (20 atoms, 64 k-points, spin-polarised): 2.1 min on 4 vCPUs (Intel Xeon).", "r²SCAN single point, 5 runs (80 atoms, 128 k-points, spin-polarised): 22 to 31 min each on 32 vCPUs (Intel Xeon), summing to 2.1 h.", "Together these used 220 vCPU-hours.", "Its runs, timed or not, include those on the perfect crystal."]}}